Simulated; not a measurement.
{"formula": "Ti8CN7", "space_group": "Fm-3m", "property": "dilute substitutional solute", "of": {"solute": "Co"}, "method": {"name": "r²SCAN supercell, relaxed in a fixed cell and corrected for its strain", "program": "dft", "known_error": "In pure non-magnetic metals, plain r²SCAN missed 22 measured heats of solution by 0.13 eV on average and up to 0.5, 32 changes of volume by 0.6 Å³ and up to 3.8, with transition metals' the worst, and 18 bindings with a vacancy by 0.07 eV and up to 0.2, and all three heats at saturation were 0.3 to 0.7 eV too high; no compound was checked."}, "notes": ["One atom of Co took the place of one of Ti or C or N in a supercell of 96 atoms that repeats every 10.4 Å, and the atoms were relaxed in the fixed cell. Each of five unlike sites was calculated.", "No site between the atoms was calculated. Each relaxation kept its starting symmetry, so a lower form with less would have been missed. Zero-point motion and the entropy of vibrations are left out.", "An element's sites are numbered in the order in which the structure lists them."], "values": {"replaces": "Ti", "site": ["Ti", "8c", 0.25, 0.25, 0.25], "heat_of_solution_from_its_element_eV": 1.57, "chemical_potential_of_the_replaced_atom_for_that_heat_from_its_element_eV": -2.24, "heat_of_solution_at_saturation_eV": 1.57, "change_of_volume_Å3_per_solute_atom": -0.6, "solute_moment_μB": 2.0}, "structure": {"cell": {"a": 8.488}, "sites": [["Ti", "8c", 0.25, 0.25, 0.25], ["Ti", "24e", 0.2475, 0, 0], ["C", "4a", 0, 0, 0], ["N", "4b", 0.5, 0.5, 0.5], ["N", "24d", 0, 0.25, 0.25]], "relaxed_in": "r²SCAN", "starting_structure": "an ordered model of a disordered alloy, made by putting other elements into a structure from the Materials Project or the Crystallography Open Database and relaxing it with the learned potential PET-OMat"}, "ground_state": {"method": "r²SCAN", "program": "dft", "energy_above_hull_meV_per_atom": 1, "magnetic_order": "none"}, "notes_on_the_results": {"notes": ["Its heat of solution on Ti1 is 1.57 eV, counted from ferromagnetic fcc Co (space group Fm-3m, lower in r²SCAN than its usual form). That is for the growth of the host that favours the solute most, with a chemical potential, counted from the element at 0 K, of −2.24 eV for Ti, in equilibrium with elemental C and solid TiN from the Materials Project. It would be 1.73 eV on Ti2, 3.11 eV on C, 3.14 eV on N1 and 3.35 eV on N2, in the growth that favours each. So those differences aren't site preferences. In a growth in which the host is poorest in Ti, the Co prefers the site of Ti1 to that of C by 2.81 eV. In a growth in which the host is poorest in C, the Co prefers the site of Ti1 to that of C by 0.27 eV. In a growth in which the host is poorest in N, the Co prefers the site of Ti1 to that of C by 0.27 eV. None of the compounds of Co that were calculated would form first in that growth, so the heat at saturation is the same. The higher that is, the less dissolves. r²SCAN puts the magnetic metal Co too low in energy beside many of its compounds, so a heat that is counted from it may be some tenths of an eV too high, above all where the solute loses its moment.", "Relaxing moves the nearest atoms: 6 N by 0.05 Å outwards on average. By the cell's stress and the host's bulk modulus, each atom of Co would shrink the crystal by 0.6 Å³, or 6% of a mean atom's volume. The Co has a moment of 2.02 μB. A real solute's may fluctuate or be screened, which this calculation can't show, and its size and heat depend on it. The cell has a net moment of 2.44 μB, along the solute's."]}, "run_times": {"this_property": ["Choice of a supercell: 4 s on 16 vCPUs (Intel Xeon).", "r²SCAN single point, 3 runs (16 atoms, 1,080 k-points): 45 to 64 s each on 4 vCPUs (AMD EPYC), summing to 2.8 min.", "r²SCAN single point, 10 runs (96 atoms): from 89 s (3×3×3 k-mesh, spin-polarised) to 11 min (180 k-points, spin-polarised) on 16 vCPUs (AMD EPYC), summing to 40 min.", "r²SCAN relaxation in a fixed cell, 18 runs (96 atoms, 3×3×3 k-mesh): from 46 s (4 steps) to 5.5 min (spin-polarised, 7 steps) on 16 vCPUs (AMD EPYC), summing to 45 min.", "Together these used 23 vCPU-hours.", "Its runs, timed or not, include those on the perfect crystal, but not any shared ones behind its elements' energies and its competing phases."]}}